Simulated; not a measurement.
{"material": "amorphous Y₀.₆Al₀.₄O₁.₅ on 4H-SiC", "family": "amorphous insulators on GaN and silicon carbide", "design": {"channel": "4H-SiC", "host": "Y", "guest": "Al", "share": 0.4, "nitrogen": 0}, "what": "one periodic stack of amorphous Y₀.₆Al₀.₄O₁.₅ and 4H-SiC(0001), with two interfaces", "formula": "Al16Y24C120H24O72Si120", "method": "Quenched from the melt with the learned potential PET-MAD, and partly relaxed in r²SCAN with the channel's inner planes held. The barriers use this stack's line-up, HSE06 edges for the channel, and dielectric-dependent PBE0 edges for the vibrating glass. The channel is two mirrored halves, whose backs are capped with hydrogen and face each other across a gap.", "check_against_measurements": {"summary": "Barriers for holes were compared with 18 photoemission values from three groups, mostly of simple oxides on GaN. A change of insulator within one group's values was 0.63 eV off, against 1.03 eV for predicting no change, but among the metal oxides alone it was hardly better than predicting no change. Barriers for electrons failed the same check (1.6 eV off, no better than no change), and oxynitrides, the interface's own dipole and the other properties are unchecked.", "properties": {"barrier for holes": {"bar": "missed, with an error in a change of 0.63 eV, where 0.5 was allowed and predicting no change gives 1.03", "least_change_taken_as_resolved": "0.65 eV"}}, "failed": {"barrier for electrons": "an error in a change of 1.63 eV, against a bar of 0.50 and 1.60 for predicting no change"}}, "known_limit": "Against 12 measured cases on GaN and SiC, ten of this method's conduction edges were within about 0.8 eV, as often high as low. MgO's was about 3 eV too low, and that of an oxide of Al and Ti 1.5 eV too high. So a change in the barrier for electrons between insulators was no better than predicting none.", "caveats": ["By our own rule, a cell is partly crystallised if its cations' strongest Bragg peak is over half a perfect crystal's. Glassy ones have 0.15 to 0.4 of it, and some lie between.", "The hybrid's gaps of these glasses can miss those of real films by about 2 eV either way. Silica's is 9.9 eV against a measured 8.9 (Afanas'ev and Stesmans, 2000), and MgO's barriers on GaN are 2.3 eV for holes and 0.1 for electrons, against a measured 1.2 and 2.8 (Supardan and colleagues, 2019)."], "quench_ps": 13.8, "partly_crystallised": false, "strongest_bragg_peak_of_the_cations": 0.241, "barriers_ev": {"electrons": 0.498, "holes": 2.571}, "r2scan_gap_at_one_k_point_ev": 2.814, "largest_force_left_ev_angstrom": 0.076, "structure_from_learned_potential": {"lattice_angstrom": [[9.228, 5.328, 0.0], [-9.228, 5.328, 0.0], [0.0, 0.0, 44.951]], "sites_fractional": [["Si", 0.9976, 0.5021, 0.6114], ["Si", 0.1647, 0.8369, 0.6095], ["Si", 0.0027, 0.0092, 0.612], ["Si", 0.1677, 0.3371, 0.6115], ["Si", 0.33, 0.6689, 0.6088], ["Si", 0.3342, 0.1691, 0.6093], ["Si", 0.5029, 0.5015, 0.6086], ["Si", 0.6615, 0.8311, 0.6108], ["Si", 0.4979, 0.0017, 0.6086], ["Si", 0.6642, 0.3381, 0.6079], ["Si", 0.8343, 0.6733, 0.6092], ["Si", 0.8365, 0.1707, 0.61], ["C", 0.1625, 0.6678, 0.596], ["C", 0.3315, 0.0009, 0.5952], ["C", 0.1677, 0.1712, 0.5963], ["C", 0.3342, 0.5028, 0.5967], ["C", 0.4976, 0.8346, 0.5956], ["C", 0.4982, 0.3345, 0.5942], ["C", 0.6665, 0.6695, 0.595], ["C", 0.832, 0.0009, 0.5972], ["C", 0.6679, 0.17, 0.5962], ["C", 0.8341, 0.5035, 0.596], ["C", 0.0008, 0.8409, 0.5966], ["C", 0.0012, 0.338, 0.5965], ["Si", 0.1654, 0.6665, 0.5537], ["Si", 0.3327, 0.9998, 0.5534], ["Si", 0.1666, 0.1674, 0.5541], ["Si", 0.3333, 0.5, 0.554], ["Si", 0.4997, 0.8334, 0.5536], ["Si", 0.4994, 0.3334, 0.553], ["Si", 0.6667, 0.6674, 0.5535], ["Si", 0.8333, 0.9998, 0.5544], ["Si", 0.6672, 0.1673, 0.5537], ["Si", 0.8338, 0.5005, 0.5537], ["Si", 0.0002, 0.8354, 0.5541], ["Si", 0.0002, 0.3343, 0.5541], ["C", 0.1667, 0.5, 0.5397], ["C", 0.3333, 0.8333, 0.5397], ["C", 0.1667, 1.0, 0.5397], ["C", 0.3333, 0.3333, 0.5397], ["C", 0.5, 0.6667, 0.5397], ["C", 0.5, 0.1667, 0.5397], ["C", 0.6667, 0.5, 0.5397], ["C", 0.8333, 0.8333, 0.5397], ["C", 0.6667, 1.0, 0.5397], ["C", 0.8333, 0.3333, 0.5397], ["C", 0.0, 0.6667, 0.5397], ["C", 0.0, 0.1667, 0.5397], ["Si", 0.1667, 0.5, 0.4976], ["Si", 0.3333, 0.8333, 0.4976], ["Si", 0.1667, 1.0, 0.4976], ["Si", 0.3333, 0.3333, 0.4976], ["Si", 0.5, 0.6667, 0.4976], ["Si", 0.5, 0.1667, 0.4976], ["Si", 0.6667, 0.5, 0.4976], ["Si", 0.8333, 0.8333, 0.4976], ["Si", 0.6667, 1.0, 0.4976], ["Si", 0.8333, 0.3333, 0.4976], ["Si", 0.0, 0.6667, 0.4976], ["Si", 0.0, 0.1667, 0.4976], ["C", 0.1667, 0.6667, 0.4836], ["C", 0.3333, 0.0, 0.4836], ["C", 0.1667, 0.1667, 0.4836], ["C", 0.3333, 0.5, 0.4836], ["C", 0.5, 0.8333, 0.4836], ["C", 0.5, 0.3333, 0.4836], ["C", 0.6667, 0.6667, 0.4836], ["C", 0.8333, 0.0, 0.4836], ["C", 0.6667, 0.1667, 0.4836], ["C", 0.8333, 0.5, 0.4836], ["C", 0.0, 0.8333, 0.4836], ["C", 0.0, 0.3333, 0.4836], ["Si", 0.1667, 0.6667, 0.4416], ["Si", 0.3333, 0.0, 0.4416], ["Si", 0.1667, 0.1667, 0.4416], ["Si", 0.3333, 0.5, 0.4416], ["Si", 0.5, 0.8333, 0.4416], ["Si", 0.5, 0.3333, 0.4416], ["Si", 0.6667, 0.6667, 0.4416], ["Si", 0.8333, 0.0, 0.4416], ["Si", 0.6667, 0.1667, 0.4416], ["Si", 0.8333, 0.5, 0.4416], ["Si", 0.0, 0.8333, 0.4416], ["Si", 0.0, 0.3333, 0.4416], ["C", 1.0, 0.5, 0.4277], ["C", 0.1667, 0.8333, 0.4277], ["C", 0.0, 0.0, 0.4277], ["C", 0.1667, 0.3333, 0.4277], ["C", 0.3333, 0.6667, 0.4277], ["C", 0.3333, 0.1667, 0.4277], ["C", 0.5, 0.5, 0.4277], ["C", 0.6667, 0.8333, 0.4277], ["C", 0.5, 1.0, 0.4277], ["C", 0.6667, 0.3333, 0.4277], ["C", 0.8333, 0.6667, 0.4277], ["C", 0.8333, 0.1667, 0.4277], ["Si", 1.0, 0.5, 0.3856], ["Si", 0.1667, 0.8333, 0.3856], ["Si", 0.0, 0.0, 0.3856], ["Si", 0.1667, 0.3333, 0.3856], ["Si", 0.3333, 0.6667, 0.3856], ["Si", 0.3333, 0.1667, 0.3856], ["Si", 0.5, 0.5, 0.3856], ["Si", 0.6667, 0.8333, 0.3856], ["Si", 0.5, 1.0, 0.3856], ["Si", 0.6667, 0.3333, 0.3856], ["Si", 0.8333, 0.6667, 0.3856], ["Si", 0.8333, 0.1667, 0.3856], ["C", 0.1667, 0.6667, 0.3716], ["C", 0.3333, 0.0, 0.3716], ["C", 0.1667, 0.1667, 0.3716], ["C", 0.3333, 0.5, 0.3716], ["C", 0.5, 0.8333, 0.3716], ["C", 0.5, 0.3333, 0.3716], ["C", 0.6667, 0.6667, 0.3716], ["C", 0.8333, 0.0, 0.3716], ["C", 0.6667, 0.1667, 0.3716], ["C", 0.8333, 0.5, 0.3716], ["C", 0.0, 0.8333, 0.3716], ["C", 0.0, 0.3333, 0.3716], ["H", 0.1667, 0.6667, 0.3478], ["H", 0.3333, 0.0, 0.3478], ["H", 0.1667, 0.1667, 0.3478], ["H", 0.3333, 0.5, 0.3478], ["H", 0.5, 0.8333, 0.3478], ["H", 0.5, 0.3333, 0.3478], ["H", 0.6667, 0.6667, 0.3478], ["H", 0.8333, 0.0, 0.3478], ["H", 0.6667, 0.1667, 0.3478], ["H", 0.8333, 0.5, 0.3478], ["H", 0.0, 0.8333, 0.3478], ["H", 0.0, 0.3333, 0.3478], ["Si", 0.0006, 0.5007, 0.0009], ["Si", 0.1686, 0.8343, 0.9996], ["Si", 0.9996, 0.0006, 0.998], ["Si", 0.1679, 0.3333, 0.0008], ["Si", 0.3367, 0.6667, 0.9997], ["Si", 0.3354, 0.1641, 0.9984], ["Si", 0.4978, 0.4952, 0.9998], ["Si", 0.6702, 0.8355, 0.9995], ["Si", 0.4993, 0.9986, 0.9987], ["Si", 0.6661, 0.3319, 0.0011], ["Si", 0.8331, 0.6693, 0.003], ["Si", 0.837, 0.1696, 0.9982], ["C", 0.1684, 0.667, 0.0133], ["C", 0.3345, 0.9992, 0.0136], ["C", 0.168, 0.165, 0.0129], ["C", 0.3344, 0.5001, 0.0142], ["C", 0.5021, 0.8343, 0.0134], ["C", 0.4997, 0.3307, 0.0139], ["C", 0.6641, 0.6657, 0.0141], ["C", 0.8357, 0.0027, 0.0132], ["C", 0.6674, 0.1655, 0.0128], ["C", 0.8333, 0.4999, 0.0147], ["C", 0.0023, 0.836, 0.0138], ["C", 0.0007, 0.3346, 0.0139], ["Si", 0.1672, 0.6668, 0.0559], ["Si", 0.3336, 0.0, 0.0557], ["Si", 0.1668, 0.1658, 0.0554], ["Si", 0.3337, 0.5002, 0.0561], ["Si", 0.5004, 0.8337, 0.0557], ["Si", 0.4995, 0.3326, 0.056], ["Si", 0.6656, 0.6665, 0.0561], ["Si", 0.834, 0.0008, 0.0555], ["Si", 0.6666, 0.1659, 0.0556], ["Si", 0.8332, 0.4996, 0.0566], ["Si", 0.0009, 0.8347, 0.056], ["Si", 0.9998, 0.3332, 0.056], ["C", 0.1667, 0.5, 0.0699], ["C", 0.3333, 0.8333, 0.0699], ["C", 0.1667, 1.0, 0.0699], ["C", 0.3333, 0.3333, 0.0699], ["C", 0.5, 0.6667, 0.0699], ["C", 0.5, 0.1667, 0.0699], ["C", 0.6667, 0.5, 0.0699], ["C", 0.8333, 0.8333, 0.0699], ["C", 0.6667, 1.0, 0.0699], ["C", 0.8333, 0.3333, 0.0699], ["C", 0.0, 0.6667, 0.0699], ["C", 0.0, 0.1667, 0.0699], ["Si", 0.1667, 0.5, 0.112], ["Si", 0.3333, 0.8333, 0.112], ["Si", 0.1667, 1.0, 0.112], ["Si", 0.3333, 0.3333, 0.112], ["Si", 0.5, 0.6667, 0.112], ["Si", 0.5, 0.1667, 0.112], ["Si", 0.6667, 0.5, 0.112], ["Si", 0.8333, 0.8333, 0.112], ["Si", 0.6667, 1.0, 0.112], ["Si", 0.8333, 0.3333, 0.112], ["Si", 0.0, 0.6667, 0.112], ["Si", 0.0, 0.1667, 0.112], ["C", 0.1667, 0.6667, 0.1261], ["C", 0.3333, 0.0, 0.1261], ["C", 0.1667, 0.1667, 0.1261], ["C", 0.3333, 0.5, 0.1261], ["C", 0.5, 0.8333, 0.1261], ["C", 0.5, 0.3333, 0.1261], ["C", 0.6667, 0.6667, 0.1261], ["C", 0.8333, 0.0, 0.1261], ["C", 0.6667, 0.1667, 0.1261], ["C", 0.8333, 0.5, 0.1261], ["C", 0.0, 0.8333, 0.1261], ["C", 0.0, 0.3333, 0.1261], ["Si", 0.1667, 0.6667, 0.1681], ["Si", 0.3333, 0.0, 0.1681], ["Si", 0.1667, 0.1667, 0.1681], ["Si", 0.3333, 0.5, 0.1681], ["Si", 0.5, 0.8333, 0.1681], ["Si", 0.5, 0.3333, 0.1681], ["Si", 0.6667, 0.6667, 0.1681], ["Si", 0.8333, 0.0, 0.1681], ["Si", 0.6667, 0.1667, 0.1681], ["Si", 0.8333, 0.5, 0.1681], ["Si", 0.0, 0.8333, 0.1681], ["Si", 0.0, 0.3333, 0.1681], ["C", 1.0, 0.5, 0.1819], ["C", 0.1667, 0.8333, 0.1819], ["C", 0.0, 0.0, 0.1819], ["C", 0.1667, 0.3333, 0.1819], ["C", 0.3333, 0.6667, 0.1819], ["C", 0.3333, 0.1667, 0.1819], ["C", 0.5, 0.5, 0.1819], ["C", 0.6667, 0.8333, 0.1819], ["C", 0.5, 1.0, 0.1819], ["C", 0.6667, 0.3333, 0.1819], ["C", 0.8333, 0.6667, 0.1819], ["C", 0.8333, 0.1667, 0.1819], ["Si", 1.0, 0.5, 0.2241], ["Si", 0.1667, 0.8333, 0.2241], ["Si", 0.0, 0.0, 0.2241], ["Si", 0.1667, 0.3333, 0.2241], ["Si", 0.3333, 0.6667, 0.2241], ["Si", 0.3333, 0.1667, 0.2241], ["Si", 0.5, 0.5, 0.2241], ["Si", 0.6667, 0.8333, 0.2241], ["Si", 0.5, 1.0, 0.2241], ["Si", 0.6667, 0.3333, 0.2241], ["Si", 0.8333, 0.6667, 0.2241], ["Si", 0.8333, 0.1667, 0.2241], ["C", 0.1667, 0.6667, 0.2381], ["C", 0.3333, 0.0, 0.2381], ["C", 0.1667, 0.1667, 0.2381], ["C", 0.3333, 0.5, 0.2381], ["C", 0.5, 0.8333, 0.2381], ["C", 0.5, 0.3333, 0.2381], ["C", 0.6667, 0.6667, 0.2381], ["C", 0.8333, 0.0, 0.2381], ["C", 0.6667, 0.1667, 0.2381], ["C", 0.8333, 0.5, 0.2381], ["C", 0.0, 0.8333, 0.2381], ["C", 0.0, 0.3333, 0.2381], ["H", 0.1667, 0.6667, 0.2619], ["H", 0.3333, 0.0, 0.2619], ["H", 0.1667, 0.1667, 0.2619], ["H", 0.3333, 0.5, 0.2619], ["H", 0.5, 0.8333, 0.2619], ["H", 0.5, 0.3333, 0.2619], ["H", 0.6667, 0.6667, 0.2619], ["H", 0.8333, 0.0, 0.2619], ["H", 0.6667, 0.1667, 0.2619], ["H", 0.8333, 0.5, 0.2619], ["H", 0.0, 0.8333, 0.2619], ["H", 0.0, 0.3333, 0.2619], ["Y", 0.0715, 0.4006, 0.929], ["Y", 0.8513, 0.9629, 0.8035], ["O", 0.6507, 0.3466, 0.6447], ["O", 0.596, 0.5709, 0.8441], ["Y", 0.0748, 0.2565, 0.859], ["O", 0.52, 0.5022, 0.6451], ["O", 0.5538, 0.054, 0.7912], ["O", 0.0041, 0.6883, 0.8505], ["Y", 0.8198, 0.0151, 0.9286], ["Y", 0.6655, 0.0007, 0.6766], ["Y", 0.9667, 0.4906, 0.8223], ["O", 0.3074, 0.3614, 0.8546], ["Y", 0.2528, 0.5392, 0.7675], ["Al", 0.4763, 0.1678, 0.7297], ["Al", 0.6615, 0.0544, 0.7598], ["O", 0.9896, 0.9896, 0.9612], ["O", 0.018, 0.9968, 0.7689], ["O", 0.7212, 0.8918, 0.8446], ["Y", 0.7534, 0.8015, 0.7199], ["O", 0.6615, 0.3209, 0.7424], ["O", 0.1498, 0.1938, 0.7012], ["O", 0.6773, 0.8356, 0.9632], ["O", 0.1235, 0.7414, 0.9021], ["O", 0.558, 0.8504, 0.9103], ["Al", 0.2925, 0.3322, 0.7238], ["O", 0.6785, 0.3441, 0.9636], ["O", 0.8332, 0.7462, 0.8047], ["O", 0.9825, 0.8376, 0.7174], ["O", 0.8529, 0.5728, 0.9158], ["O", 0.4908, 0.9977, 0.962], ["O", 0.9834, 0.5005, 0.9635], ["O", 0.4694, 0.2828, 0.8103], ["Y", 0.2255, 0.1424, 0.7936], ["O", 0.0025, 0.5129, 0.6497], ["O", 0.8564, 0.0163, 0.6986], ["O", 0.3195, 0.507, 0.7192], ["O", 0.852, 0.1776, 0.6469], ["O", 0.4874, 0.4825, 0.9635], ["O", 0.0505, 0.201, 0.9076], ["Al", 0.819, 0.3769, 0.7636], ["O", 0.2416, 0.7478, 0.6986], ["Y", 0.9848, 0.7688, 0.7623], ["Al", 0.3935, 0.833, 0.722], ["Al", 0.3618, 0.9478, 0.7798], ["O", 0.7451, 0.3779, 0.7994], ["O", 0.7412, 0.6111, 0.7501], ["O", 0.4601, 0.3367, 0.7234], ["Y", 0.4366, 0.6047, 0.6777], ["O", 0.5007, 0.0135, 0.6451], ["O", 0.3111, 0.6652, 0.6457], ["Y", 0.2933, 0.2922, 0.9308], ["Y", 0.5117, 0.6549, 0.9342], ["O", 0.7295, 0.1638, 0.8998], ["O", 0.9623, 0.3035, 0.697], ["Al", 0.8259, 0.5057, 0.9512], ["O", 0.48, 0.3106, 0.907], ["O", 0.8819, 0.2596, 0.8389], ["O", 0.6616, 0.1999, 0.6854], ["Al", 0.5919, 0.2146, 0.8116], ["Y", 0.624, 0.5361, 0.7942], ["Al", 0.4995, 0.1632, 0.6646], ["Y", 0.5463, 0.1711, 0.9283], ["O", 0.3761, 0.7826, 0.8503], ["O", 0.2006, 0.2977, 0.7595], ["O", 0.0552, 0.0878, 0.8287], ["O", 0.3958, 0.9924, 0.896], ["O", 0.3253, 0.7866, 0.7598], ["O", 0.8294, 0.6699, 0.645], ["Y", 0.9914, 0.8152, 0.9326], ["O", 0.6316, 0.5923, 0.6958], ["O", 0.9966, 0.4344, 0.8841], ["O", 0.1702, 0.8335, 0.963], ["O", 0.3797, 0.0851, 0.6961], ["O", 0.9857, 0.5404, 0.7698], ["O", 0.1618, 0.3369, 0.6477], ["Y", 0.2338, 0.8626, 0.8577], ["O", 0.8472, 0.1789, 0.9618], ["O", 0.7358, 0.9404, 0.7592], ["O", 0.0189, 0.0354, 0.6487], ["Al", 0.9584, 0.5798, 0.8849], ["O", 0.168, 0.3349, 0.9648], ["Y", 0.1469, 0.9832, 0.6833], ["O", 0.7795, 0.448, 0.8635], ["Al", 0.1682, 0.68, 0.6638], ["O", 0.5957, 0.1764, 0.8495], ["O", 0.2424, 0.9311, 0.8086], ["O", 0.8609, 0.8543, 0.9012], ["Al", 0.6583, 0.4697, 0.7219], ["O", 0.4479, 0.5817, 0.791], ["Al", 0.6906, 0.5261, 0.6639], ["Y", 0.806, 0.7473, 0.8569], ["O", 0.3486, 0.1634, 0.6453], ["O", 0.347, 0.1655, 0.962], ["Al", 0.7868, 0.2859, 0.8688], ["O", 0.17, 0.4938, 0.815], ["O", 0.8328, 0.2185, 0.7619], ["O", 0.3431, 0.0783, 0.7585], ["O", 0.5317, 0.8026, 0.7058], ["Al", 0.8409, 0.3518, 0.6796], ["Y", 0.5811, 0.9594, 0.8687], ["Y", 0.3252, 0.8213, 0.9305], ["O", 0.3442, 0.6718, 0.9631], ["Al", 0.0189, 0.2007, 0.671], ["O", 0.3019, 0.4988, 0.9138], ["Y", 0.5125, 0.3508, 0.8607], ["Y", 0.3836, 0.5828, 0.8379], ["O", 0.5315, 0.0209, 0.732], ["Y", 0.9749, 0.1515, 0.7368], ["O", 0.8339, 0.6616, 0.9663], ["O", 0.1591, 0.8271, 0.6467], ["O", 0.6373, 0.8199, 0.6468], ["O", 0.784, 0.4779, 0.6928]]}, "structure_after_r2scan": {"lattice_angstrom": [[9.228, 5.328, 0.0], [-9.228, 5.328, 0.0], [0.0, 0.0, 44.951]], "sites_fractional": [["Si", 0.9976, 0.5009, 0.6111], ["Si", 0.1647, 0.8353, 0.6095], ["Si", 0.0021, 0.0078, 0.6118], ["Si", 0.1673, 0.3358, 0.6114], ["Si", 0.33, 0.668, 0.6088], ["Si", 0.3339, 0.1676, 0.6094], ["Si", 0.5028, 0.5002, 0.6086], ["Si", 0.6612, 0.8297, 0.6107], ["Si", 0.4978, 0.0004, 0.6084], ["Si", 0.6638, 0.3363, 0.608], ["Si", 0.8335, 0.6712, 0.6095], ["Si", 0.8355, 0.1695, 0.61], ["C", 0.1628, 0.6669, 0.5959], ["C", 0.3312, 0.9997, 0.5952], ["C", 0.1677, 0.1702, 0.5963], ["C", 0.3341, 0.5018, 0.5967], ["C", 0.4975, 0.8337, 0.5956], ["C", 0.4979, 0.3331, 0.5943], ["C", 0.6666, 0.6685, 0.5951], ["C", 0.8315, 0.9999, 0.5972], ["C", 0.6676, 0.1691, 0.5961], ["C", 0.8336, 0.5022, 0.596], ["C", 0.0004, 0.8392, 0.5968], ["C", 0.0008, 0.3365, 0.5965], ["Si", 0.1655, 0.6664, 0.5537], ["Si", 0.3325, 0.9996, 0.5535], ["Si", 0.1668, 0.1672, 0.5542], ["Si", 0.3333, 0.4998, 0.554], ["Si", 0.4996, 0.8332, 0.5536], ["Si", 0.4993, 0.3331, 0.5531], ["Si", 0.6667, 0.6672, 0.5536], ["Si", 0.8331, 0.9995, 0.5544], ["Si", 0.6672, 0.1672, 0.5537], ["Si", 0.8337, 0.5002, 0.5538], ["Si", 0.0001, 0.835, 0.5542], ["Si", 0.0002, 0.334, 0.5542], ["C", 0.1667, 0.5, 0.5397], ["C", 0.3333, 0.8333, 0.5397], ["C", 0.1667, 1.0, 0.5397], ["C", 0.3333, 0.3333, 0.5397], ["C", 0.5, 0.6667, 0.5397], ["C", 0.5, 0.1667, 0.5397], ["C", 0.6667, 0.5, 0.5397], ["C", 0.8333, 0.8333, 0.5397], ["C", 0.6667, 1.0, 0.5397], ["C", 0.8333, 0.3333, 0.5397], ["C", 0.0, 0.6667, 0.5397], ["C", 0.0, 0.1667, 0.5397], ["Si", 0.1667, 0.5, 0.4976], ["Si", 0.3333, 0.8333, 0.4976], ["Si", 0.1667, 1.0, 0.4976], ["Si", 0.3333, 0.3333, 0.4976], ["Si", 0.5, 0.6667, 0.4976], ["Si", 0.5, 0.1667, 0.4976], ["Si", 0.6667, 0.5, 0.4976], ["Si", 0.8333, 0.8333, 0.4976], ["Si", 0.6667, 1.0, 0.4976], ["Si", 0.8333, 0.3333, 0.4976], ["Si", 0.0, 0.6667, 0.4976], ["Si", 0.0, 0.1667, 0.4976], ["C", 0.1667, 0.6667, 0.4836], ["C", 0.3333, 0.0, 0.4836], ["C", 0.1667, 0.1667, 0.4836], ["C", 0.3333, 0.5, 0.4836], ["C", 0.5, 0.8333, 0.4836], ["C", 0.5, 0.3333, 0.4836], ["C", 0.6667, 0.6667, 0.4836], ["C", 0.8333, 0.0, 0.4836], ["C", 0.6667, 0.1667, 0.4836], ["C", 0.8333, 0.5, 0.4836], ["C", 0.0, 0.8333, 0.4836], ["C", 0.0, 0.3333, 0.4836], ["Si", 0.1667, 0.6667, 0.4416], ["Si", 0.3333, 0.0, 0.4416], ["Si", 0.1667, 0.1667, 0.4416], ["Si", 0.3333, 0.5, 0.4416], ["Si", 0.5, 0.8333, 0.4416], ["Si", 0.5, 0.3333, 0.4416], ["Si", 0.6667, 0.6667, 0.4416], ["Si", 0.8333, 0.0, 0.4416], ["Si", 0.6667, 0.1667, 0.4416], ["Si", 0.8333, 0.5, 0.4416], ["Si", 0.0, 0.8333, 0.4416], ["Si", 0.0, 0.3333, 0.4416], ["C", 1.0, 0.5, 0.4277], ["C", 0.1667, 0.8333, 0.4277], ["C", 0.0, 0.0, 0.4277], ["C", 0.1667, 0.3333, 0.4277], ["C", 0.3333, 0.6667, 0.4277], ["C", 0.3333, 0.1667, 0.4277], ["C", 0.5, 0.5, 0.4277], ["C", 0.6667, 0.8333, 0.4277], ["C", 0.5, 1.0, 0.4277], ["C", 0.6667, 0.3333, 0.4277], ["C", 0.8333, 0.6667, 0.4277], ["C", 0.8333, 0.1667, 0.4277], ["Si", 1.0, 0.5, 0.3856], ["Si", 0.1667, 0.8333, 0.3856], ["Si", 0.0, 0.0, 0.3856], ["Si", 0.1667, 0.3333, 0.3856], ["Si", 0.3333, 0.6667, 0.3856], ["Si", 0.3333, 0.1667, 0.3856], ["Si", 0.5, 0.5, 0.3856], ["Si", 0.6667, 0.8333, 0.3856], ["Si", 0.5, 1.0, 0.3856], ["Si", 0.6667, 0.3333, 0.3856], ["Si", 0.8333, 0.6667, 0.3856], ["Si", 0.8333, 0.1667, 0.3856], ["C", 0.1667, 0.6667, 0.3716], ["C", 0.3333, 0.0, 0.3716], ["C", 0.1667, 0.1667, 0.3716], ["C", 0.3333, 0.5, 0.3716], ["C", 0.5, 0.8333, 0.3716], ["C", 0.5, 0.3333, 0.3716], ["C", 0.6667, 0.6667, 0.3716], ["C", 0.8333, 0.0, 0.3716], ["C", 0.6667, 0.1667, 0.3716], ["C", 0.8333, 0.5, 0.3716], ["C", 0.0, 0.8333, 0.3716], ["C", 0.0, 0.3333, 0.3716], ["H", 0.1667, 0.6667, 0.3478], ["H", 0.3333, 0.0, 0.3478], ["H", 0.1667, 0.1667, 0.3478], ["H", 0.3333, 0.5, 0.3478], ["H", 0.5, 0.8333, 0.3478], ["H", 0.5, 0.3333, 0.3478], ["H", 0.6667, 0.6667, 0.3478], ["H", 0.8333, 0.0, 0.3478], ["H", 0.6667, 0.1667, 0.3478], ["H", 0.8333, 0.5, 0.3478], ["H", 0.0, 0.8333, 0.3478], ["H", 0.0, 0.3333, 0.3478], ["Si", 0.0005, 0.4983, 0.001], ["Si", 0.168, 0.832, 0.9997], ["Si", 0.9988, 0.9975, 0.998], ["Si", 0.1673, 0.3313, 0.0008], ["Si", 0.3362, 0.6649, 0.9999], ["Si", 0.3349, 0.1623, 0.9986], ["Si", 0.4973, 0.4932, 0.9999], ["Si", 0.6691, 0.8327, 0.9996], ["Si", 0.4986, 0.9965, 0.9989], ["Si", 0.6652, 0.3296, 0.0012], ["Si", 0.8322, 0.6665, 0.0028], ["Si", 0.8365, 0.1671, 0.9982], ["C", 0.168, 0.665, 0.0134], ["C", 0.3337, 0.9974, 0.0137], ["C", 0.1673, 0.163, 0.0128], ["C", 0.3339, 0.4983, 0.0143], ["C", 0.5017, 0.8326, 0.0135], ["C", 0.4994, 0.3292, 0.014], ["C", 0.6641, 0.6637, 0.0141], ["C", 0.835, 0.0003, 0.0131], ["C", 0.6672, 0.1636, 0.0128], ["C", 0.8329, 0.4977, 0.0147], ["C", 0.0013, 0.8333, 0.0138], ["C", 0.0003, 0.3324, 0.014], ["Si", 0.1671, 0.6664, 0.0558], ["Si", 0.3334, 0.9997, 0.0557], ["Si", 0.1666, 0.1654, 0.0553], ["Si", 0.3336, 0.4999, 0.056], ["Si", 0.5004, 0.8334, 0.0556], ["Si", 0.4994, 0.3323, 0.0559], ["Si", 0.6655, 0.6661, 0.0561], ["Si", 0.8338, 0.0004, 0.0554], ["Si", 0.6665, 0.1655, 0.0555], ["Si", 0.8331, 0.4992, 0.0565], ["Si", 0.0007, 0.8342, 0.0559], ["Si", 0.9998, 0.3329, 0.0559], ["C", 0.1667, 0.5, 0.0699], ["C", 0.3333, 0.8333, 0.0699], ["C", 0.1667, 1.0, 0.0699], ["C", 0.3333, 0.3333, 0.0699], ["C", 0.5, 0.6667, 0.0699], ["C", 0.5, 0.1667, 0.0699], ["C", 0.6667, 0.5, 0.0699], ["C", 0.8333, 0.8333, 0.0699], ["C", 0.6667, 1.0, 0.0699], ["C", 0.8333, 0.3333, 0.0699], ["C", 0.0, 0.6667, 0.0699], ["C", 0.0, 0.1667, 0.0699], ["Si", 0.1667, 0.5, 0.112], ["Si", 0.3333, 0.8333, 0.112], ["Si", 0.1667, 1.0, 0.112], ["Si", 0.3333, 0.3333, 0.112], ["Si", 0.5, 0.6667, 0.112], ["Si", 0.5, 0.1667, 0.112], ["Si", 0.6667, 0.5, 0.112], ["Si", 0.8333, 0.8333, 0.112], ["Si", 0.6667, 1.0, 0.112], ["Si", 0.8333, 0.3333, 0.112], ["Si", 0.0, 0.6667, 0.112], ["Si", 0.0, 0.1667, 0.112], ["C", 0.1667, 0.6667, 0.1261], ["C", 0.3333, 0.0, 0.1261], ["C", 0.1667, 0.1667, 0.1261], ["C", 0.3333, 0.5, 0.1261], ["C", 0.5, 0.8333, 0.1261], ["C", 0.5, 0.3333, 0.1261], ["C", 0.6667, 0.6667, 0.1261], ["C", 0.8333, 0.0, 0.1261], ["C", 0.6667, 0.1667, 0.1261], ["C", 0.8333, 0.5, 0.1261], ["C", 0.0, 0.8333, 0.1261], ["C", 0.0, 0.3333, 0.1261], ["Si", 0.1667, 0.6667, 0.1681], ["Si", 0.3333, 0.0, 0.1681], ["Si", 0.1667, 0.1667, 0.1681], ["Si", 0.3333, 0.5, 0.1681], ["Si", 0.5, 0.8333, 0.1681], ["Si", 0.5, 0.3333, 0.1681], ["Si", 0.6667, 0.6667, 0.1681], ["Si", 0.8333, 0.0, 0.1681], ["Si", 0.6667, 0.1667, 0.1681], ["Si", 0.8333, 0.5, 0.1681], ["Si", 0.0, 0.8333, 0.1681], ["Si", 0.0, 0.3333, 0.1681], ["C", 1.0, 0.5, 0.1819], ["C", 0.1667, 0.8333, 0.1819], ["C", 0.0, 0.0, 0.1819], ["C", 0.1667, 0.3333, 0.1819], ["C", 0.3333, 0.6667, 0.1819], ["C", 0.3333, 0.1667, 0.1819], ["C", 0.5, 0.5, 0.1819], ["C", 0.6667, 0.8333, 0.1819], ["C", 0.5, 1.0, 0.1819], ["C", 0.6667, 0.3333, 0.1819], ["C", 0.8333, 0.6667, 0.1819], ["C", 0.8333, 0.1667, 0.1819], ["Si", 1.0, 0.5, 0.2241], ["Si", 0.1667, 0.8333, 0.2241], ["Si", 0.0, 0.0, 0.2241], ["Si", 0.1667, 0.3333, 0.2241], ["Si", 0.3333, 0.6667, 0.2241], ["Si", 0.3333, 0.1667, 0.2241], ["Si", 0.5, 0.5, 0.2241], ["Si", 0.6667, 0.8333, 0.2241], ["Si", 0.5, 1.0, 0.2241], ["Si", 0.6667, 0.3333, 0.2241], ["Si", 0.8333, 0.6667, 0.2241], ["Si", 0.8333, 0.1667, 0.2241], ["C", 0.1667, 0.6667, 0.2381], ["C", 0.3333, 0.0, 0.2381], ["C", 0.1667, 0.1667, 0.2381], ["C", 0.3333, 0.5, 0.2381], ["C", 0.5, 0.8333, 0.2381], ["C", 0.5, 0.3333, 0.2381], ["C", 0.6667, 0.6667, 0.2381], ["C", 0.8333, 0.0, 0.2381], ["C", 0.6667, 0.1667, 0.2381], ["C", 0.8333, 0.5, 0.2381], ["C", 0.0, 0.8333, 0.2381], ["C", 0.0, 0.3333, 0.2381], ["H", 0.1667, 0.6667, 0.2619], ["H", 0.3333, 0.0, 0.2619], ["H", 0.1667, 0.1667, 0.2619], ["H", 0.3333, 0.5, 0.2619], ["H", 0.5, 0.8333, 0.2619], ["H", 0.5, 0.3333, 0.2619], ["H", 0.6667, 0.6667, 0.2619], ["H", 0.8333, 0.0, 0.2619], ["H", 0.6667, 0.1667, 0.2619], ["H", 0.8333, 0.5, 0.2619], ["H", 0.0, 0.8333, 0.2619], ["H", 0.0, 0.3333, 0.2619], ["Y", 0.0643, 0.3888, 0.9294], ["Y", 0.8521, 0.9563, 0.8039], ["O", 0.6512, 0.3427, 0.6449], ["O", 0.5964, 0.5636, 0.8445], ["Y", 0.0762, 0.2504, 0.8594], ["O", 0.5196, 0.4986, 0.645], ["O", 0.5564, 0.0465, 0.7911], ["O", 0.0066, 0.6806, 0.8506], ["Y", 0.816, 0.0064, 0.9293], ["Y", 0.6631, 0.9951, 0.6764], ["Y", 0.9678, 0.4826, 0.8221], ["O", 0.3087, 0.3542, 0.8545], ["Y", 0.2549, 0.5318, 0.7674], ["Al", 0.4772, 0.1592, 0.7292], ["Al", 0.6632, 0.0469, 0.7597], ["O", 0.988, 0.9835, 0.9613], ["O", 0.0194, 0.989, 0.7696], ["O", 0.7206, 0.8825, 0.8448], ["Y", 0.7497, 0.7933, 0.7192], ["O", 0.6611, 0.3145, 0.7427], ["O", 0.1485, 0.1882, 0.7009], ["O", 0.6745, 0.8299, 0.9633], ["O", 0.123, 0.7349, 0.9023], ["O", 0.5596, 0.8474, 0.9105], ["Al", 0.2923, 0.324, 0.7236], ["O", 0.6774, 0.3399, 0.9637], ["O", 0.8333, 0.7386, 0.8049], ["O", 0.9806, 0.8355, 0.7175], ["O", 0.8534, 0.5634, 0.9159], ["O", 0.4906, 0.9945, 0.9621], ["O", 0.9832, 0.4959, 0.9636], ["O", 0.4712, 0.2748, 0.8105], ["Y", 0.2271, 0.1348, 0.7937], ["O", 0.0036, 0.5117, 0.6492], ["O", 0.8537, 0.0097, 0.6985], ["O", 0.3207, 0.4991, 0.7192], ["O", 0.849, 0.1761, 0.6471], ["O", 0.4865, 0.4802, 0.9636], ["O", 0.0514, 0.1932, 0.9078], ["Al", 0.8196, 0.3693, 0.7635], ["O", 0.2392, 0.7384, 0.6988], ["Y", 0.9811, 0.7597, 0.762], ["Al", 0.3924, 0.8261, 0.7218], ["Al", 0.364, 0.9411, 0.7799], ["O", 0.7468, 0.3694, 0.7994], ["O", 0.7398, 0.6043, 0.75], ["O", 0.4592, 0.3268, 0.7228], ["Y", 0.4319, 0.5967, 0.6771], ["O", 0.5012, 0.0112, 0.6449], ["O", 0.3111, 0.6636, 0.6456], ["Y", 0.2923, 0.2882, 0.9312], ["Y", 0.5083, 0.6496, 0.9342], ["O", 0.7304, 0.1591, 0.8999], ["O", 0.9602, 0.2978, 0.6969], ["Al", 0.8256, 0.5004, 0.9515], ["O", 0.4779, 0.3041, 0.907], ["O", 0.8827, 0.2515, 0.8389], ["O", 0.6566, 0.1939, 0.6862], ["Al", 0.5937, 0.2067, 0.8116], ["Y", 0.6249, 0.5273, 0.7945], ["Al", 0.496, 0.1569, 0.6647], ["Y", 0.546, 0.1669, 0.9286], ["O", 0.378, 0.7749, 0.851], ["O", 0.2013, 0.2888, 0.7593], ["O", 0.0563, 0.0822, 0.8288], ["O", 0.3944, 0.9873, 0.8961], ["O", 0.3268, 0.7796, 0.7599], ["O", 0.8281, 0.6664, 0.6453], ["Y", 0.9896, 0.8084, 0.9329], ["O", 0.628, 0.5829, 0.6958], ["O", 0.9968, 0.4267, 0.8839], ["O", 0.1689, 0.8295, 0.9631], ["O", 0.376, 0.0735, 0.6962], ["O", 0.9843, 0.5345, 0.7699], ["O", 0.1619, 0.3354, 0.6477], ["Y", 0.236, 0.8561, 0.8579], ["O", 0.8478, 0.1754, 0.9617], ["O", 0.738, 0.9333, 0.7591], ["O", 0.0167, 0.0335, 0.6485], ["Al", 0.9593, 0.5725, 0.885], ["O", 0.1663, 0.3312, 0.9649], ["Y", 0.1443, 0.979, 0.6826], ["O", 0.7809, 0.4415, 0.8633], ["Al", 0.1671, 0.6762, 0.6636], ["O", 0.5976, 0.1694, 0.8496], ["O", 0.2484, 0.928, 0.8093], ["O", 0.8571, 0.8445, 0.9015], ["Al", 0.6569, 0.4617, 0.7219], ["O", 0.4492, 0.5728, 0.791], ["Al", 0.6899, 0.5207, 0.6639], ["Y", 0.8072, 0.7398, 0.8569], ["O", 0.3473, 0.1603, 0.6456], ["O", 0.3463, 0.1626, 0.9621], ["Al", 0.788, 0.2794, 0.8687], ["O", 0.1723, 0.488, 0.815], ["O", 0.8342, 0.2112, 0.7616], ["O", 0.3453, 0.0708, 0.7586], ["O", 0.5292, 0.7945, 0.7056], ["Al", 0.8364, 0.3435, 0.6799], ["Y", 0.5825, 0.9535, 0.8687], ["Y", 0.3235, 0.8171, 0.931], ["O", 0.3445, 0.6697, 0.9633], ["Al", 0.0183, 0.1988, 0.6707], ["O", 0.2981, 0.4929, 0.9141], ["Y", 0.5123, 0.3427, 0.8608], ["Y", 0.3857, 0.5764, 0.8379], ["O", 0.5329, 0.013, 0.732], ["Y", 0.9746, 0.1393, 0.7369], ["O", 0.8323, 0.6561, 0.9662], ["O", 0.1598, 0.8247, 0.6467], ["O", 0.6367, 0.8168, 0.6467], ["O", 0.7838, 0.4724, 0.693]]}, "definitions": "The barrier for holes is the channel's valence edge less the insulator's, and that for electrons is the insulator's conduction edge less the channel's. By our own rule, the glass's valence edge passes over one filled level for every 20 anions, which in oxides usually puts it 0.2 to 0.7 eV under the highest, and with nitrogen can put it further. Its conduction edge passes over up to as many empty levels that are spread over fewer than ten atoms.", "run_times": ["r²SCAN and HSE06 on the channel's crystal (8 atoms): 8 s on 16 vCPUs (Intel Xeon).", "melt, quench and vibrations of the glass with PET-MAD, 6 runs (105 atoms): 1,989 to 2,184 s each on 4 vCPUs (AMD EPYC).", "r²SCAN relaxation of the glass in the DFT code, 6 runs (105 atoms): 94 to 702 s each on 16 vCPUs (AMD EPYC, Intel Xeon).", "levels of the glass in the DFT code, once with HSE06 and twice with dielectric-dependent PBE0, 6 runs (105 atoms): 182 to 399 s each on 16 vCPUs (AMD EPYC, Intel Xeon).", "melt and quench of the insulator on the channel with PET-MAD, 10 runs (280 atoms): 709 to 1,714 s each on 16 vCPUs (AMD EPYC, Intel Xeon).", "r²SCAN relaxation of the stack in the DFT code, 10 runs (376 atoms): 167 to 367 s each on 16 vCPUs (AMD EPYC)."]}